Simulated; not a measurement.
{"formula": "Sc4Pt2Zn3", "space_group": "P-3m1", "property": "Bader charges", "method": {"name": "r²SCAN, with Bader's analysis of the density", "program": "our DFT code", "known_error": "In our tests on over 100 crystals, our DFT code's and VASP's mean charges of an element differed by 0.01 e in the median, and by about 0.3 e at most, in perchlorates, where our DFT code's match a calculation with all the electrons."}, "notes": ["A Bader charge is not an oxidation state: in a salt it's usually smaller, and in an alloy it also counts how the atoms share the space.", "Our own script averages the atoms' charges, and gives any maximum of the density on a bond between two like atoms of a non-metal or metalloid to those atoms.", "Electrons between the atoms, as in an electride, count as an atom's unless the density has a maximum there.", "The values leave out spin–orbit coupling."], "values": {"mean_charges_e": {"Sc": 1.55, "Pt": -2.2, "Zn": -0.6}, "mean_basin_volumes_Å3": {"Sc": 11.4, "Pt": 29.5, "Zn": 19.4}}, "structure": {"cell": {"a": 4.52, "c": 9.184}, "sites": [["Sc", "2c", 0, 0, 0.3297], ["Sc", "2d", "1/3", "2/3", 0.1147], ["Pt", "2d", "1/3", "2/3", 0.8169], ["Zn", "1a", 0, 0, 0], ["Zn", "2d", "1/3", "2/3", 0.5159]], "relaxed_in": "r²SCAN", "starting_structure": "a calculated one from the Alexandria database"}, "ground_state": {"method": "r²SCAN", "program": "our DFT code", "energy_above_hull_meV_per_atom": 38, "magnetic_order": "none"}, "run_times": {"this_property": ["Our DFT code, r²SCAN single point with Bader charges (9 atoms, 576 k-points): 26 s on 4 vCPUs (AMD EPYC)."]}}